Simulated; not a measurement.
{"formula": "TiPt2Zn", "space_group": "Pmmn", "property": "plasma frequency and Fermi velocity", "method": {"name": "r²SCAN", "program": "The DFT code and BoltzTraP2 26.3.1", "known_error": "In our tests on 28 metals, its plasma frequencies missed the measured ones by 13% in the median and were mostly too high, most of all in the magnets Fe and FeSn, at 1.7 and 2.6 times the measured."}, "notes": ["BoltzTraP2 interpolated the bands from 300 irreducible k-points. The sums over the Fermi surface are at 300 K, without spin–orbit coupling. The plasma frequency is Drude's, unscreened. All electrons are taken to have one mean free path λ, which isn't calculated. Correlations that make electrons heavier are left out."], "structure": {"origin_choice": 2, "cell": {"a": 4.541, "b": 5.55, "c": 4.673}, "sites": [["Ti", "2a", 0.25, 0.25, 0.1719], ["Pt", "4e", 0.25, 0.5001, 0.6901], ["Zn", "2b", 0.25, 0.75, 0.1909]], "relaxed_in": "r²SCAN", "starting_structure": "a calculated one from the Alexandria database"}, "values": {"plasma_frequency_eV": 4.2, "rms_fermi_velocity_1e5_m_per_s": 5.4, "resistivity_times_mean_free_path_1e-16_ohm_m2": 15.6, "lowest_plasma_frequency_eV": 3.1, "highest_plasma_frequency_eV": 5.12, "resistivity_times_mean_free_path_along_best_axis_1e-16_ohm_m2": 10.6, "resistivity_times_mean_free_path_along_worst_axis_1e-16_ohm_m2": 28.0}, "ground_state": {"method": "r²SCAN", "program": "dft", "energy_above_hull_meV_per_atom": 0, "magnetic_order": "none"}, "notes_on_the_results": {"notes": ["The plasma frequency is 5.12 eV along a, 4.14 along c and 3.10 along b, with a root mean square of 4.20. On their own k-mesh, these sums have 0.34 states per eV and atom at the Fermi level.", "The resistivity times λ is 10.6 × 10⁻¹⁶ Ω m² along a, 16.1 along c and 28.0 along b, with a harmonic mean of 15.6."]}, "run_times": {"this_property": ["r²SCAN single point with band energies (8 atoms, 360 k-points, bands at 112 k-points): 19 s on 4 vCPUs (AMD EPYC).", "r²SCAN single point with band energies, 2 runs (8 atoms, 360 k-points): 8 s (bands at 300 k-points) and 11 s (bands at 320 k-points) on 16 vCPUs (AMD EPYC).", "BoltzTraP2, band interpolation and Boltzmann transport, 2 runs (8 atoms, 5 bands): 4 s (112 irreducible k-points) and 4 s (300 irreducible k-points) on 4 vCPUs (Intel Xeon).", "Together these used 6.9 vCPU-minutes."]}}